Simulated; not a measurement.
{"formula": "LaRhPd2Al4", "space_group": "R-3m", "property": "Bader charges", "method": {"name": "r²SCAN, with Bader's analysis of the density", "program": "our DFT code", "known_error": "In our tests on over 100 crystals, our DFT code's and VASP's mean charges of an element differed by 0.01 e in the median, and by about 0.3 e at most, in perchlorates, where our DFT code's match a calculation with all the electrons."}, "notes": ["Sites are numbered by element in the order of the structure's list, and are given only where an element's atoms differ by 0.05 e or more.", "A Bader charge is not an oxidation state: in a salt it's usually smaller, and in an alloy it also counts how the atoms share the space.", "Our own script averages the atoms' charges, and gives any maximum of the density on a bond between two like atoms of a non-metal or metalloid to those atoms.", "Electrons between the atoms, as in an electride, count as an atom's unless the density has a maximum there."], "values": {"mean_charges_e": {"La": 1.36, "Rh": -2.35, "Pd": -2.21, "Al": 1.35}, "charges_of_unlike_sites_e": {"Al1": 1.87, "Al2": 0.84}, "mean_basin_volumes_Å3": {"La": 25.4, "Rh": 22.8, "Pd": 26.6, "Al": 10.7}}, "structure": {"cell": {"a": 4.239, "c": 27.795}, "sites": [["La", "3a", 0, 0, 0], ["Rh", "3b", 0, 0, 0.5], ["Pd", "6c", 0, 0, 0.2296], ["Al", "6c", 0, 0, 0.1352], ["Al", "6c", 0, 0, 0.4088]], "relaxed_in": "r²SCAN", "starting_structure": "a calculated one from the Alexandria database"}, "ground_state": {"method": "r²SCAN", "program": "our DFT code", "energy_above_hull_meV_per_atom": 89, "magnetic_order": "none"}, "run_times": {"this_property": ["Our DFT code, r²SCAN single point with Bader charges (8 atoms, 722 k-points): 27 s on 4 vCPUs (AMD EPYC)."]}}